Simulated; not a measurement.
{"formula": "KMgNpCl6", "space_group": "P-31c", "property": "Bader charges", "method": {"name": "r²SCAN+U (U = 1 eV on Np), with Bader's analysis of the density", "program": "our DFT code", "known_error": "In our tests on over 100 crystals, our DFT code's and VASP's mean charges of an element differed by 0.01 e in the median, and by about 0.3 e at most, in perchlorates, where our DFT code's match a calculation with all the electrons."}, "notes": ["A Bader charge is not an oxidation state: in a salt it's usually smaller, and in an alloy it also counts how the atoms share the space.", "Our own script averages the atoms' charges, and gives any maximum of the density on a bond between two like atoms of a non-metal or metalloid to those atoms.", "The values leave out spin–orbit coupling.", "The remaining notes are on the crystal's structure and ground state.", "The ground state's moments on neptunium are the spins alone, without the orbital moments that spin–orbit coupling brings. The real moments on neptunium, and their order, may be quite different, or they may vanish.", "With spin–orbit coupling a gap in r²SCAN+U is usually too narrow, so it needn't be nearer the real one than the gap without.", "r²SCAN+U can choose the wrong magnetic order, or give one to a crystal that really has none."], "caution": "The crystal's structure or ground state is in some doubt; see the notes after the results.", "structure": {"cell": {"a": 6.927, "c": 13.251}, "sites": [["K", "2b", 0, 0, 0], ["Mg", "2c", "1/3", "2/3", 0.25], ["Np", "2d", "2/3", "1/3", 0.25], ["Cl", "12i", 0.027, 0.3794, 0.1406]], "relaxed_in": "r²SCAN+U (U = 1 eV on Np)", "starting_structure": "a calculated one from the Alexandria database"}, "values": {"mean_charges_e": {"K": 0.89, "Mg": 1.75, "Np": 2.12, "Cl": -0.79}, "mean_basin_volumes_Å3": {"K": 22.5, "Mg": 5.6, "Np": 21.6, "Cl": 35.9}}, "ground_state": {"method": "r²SCAN+U", "program": "our DFT code", "energy_above_hull_meV_per_atom": 45, "magnetic_order": "ferromagnetic", "kind_of_order_is_decided_in_this_method": false}, "notes_on_the_results": {"notes": ["The basins leave out 4% of the cell, where the density is under 0.001 electrons per bohr³.", "The remaining notes are on the crystal's structure and ground state.", "The magnetic order is undecided, since the lowest states are too close to rank with confidence."]}, "run_times": {"this_property": ["Our DFT code, r²SCAN+U single point with Bader charges (18 atoms, 75 k-points, spin-polarised): 34 s on 16 vCPUs (Intel Xeon)."]}}